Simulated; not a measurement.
{"formula": "Ce(SO4)(OH)", "space_group": "P2_1/c", "property": "magnetic ordering temperature, exchange couplings and magnons", "method": {"name": "r²SCAN+U (U = 1 eV on Ce) fit to collinear orders' energies, with a classical Monte Carlo", "program": "The DFT code and UppASD 6.0.2", "known_error": "Our tests had too few crystals with such spins to give its error."}, "notes": ["These values belong to the calculated collinear order, which may well not be the real one, and another order would have others.", "The couplings are from the energies of collinear orders, with the relaxed crystal held. 14 runs were made, in cells of up to 64 atoms. The k-meshes have 12 to 24 points.", "The Curie–Weiss temperature is much rougher than an ordering temperature, and can have the wrong sign where couplings compete.", "With the same couplings, quantum spins S would have mean-field and Curie–Weiss temperatures (S + 1)/S times as large as these classical ones.", "With a U the couplings and magnons may still be too strong. Classical spins order too low, which can hide that in the temperature.", "The remaining notes are on the crystal's structure and ground state.", "In our tests on UO₂, CeO₂ and CeF₃, the gap in r²SCAN+U was about 1 to 3 eV too narrow (against the measured gaps in Chen and Kaltsoyannis, J. Phys. Chem. C 126, 11426, 2022; Lukens et al., Chemical Science, 2023; and Itoh et al., Journal of Luminescence, 2009).", "r²SCAN+U can choose the wrong magnetic order, or give one to a crystal that really has none."], "caution": "The crystal's structure or ground state is in some doubt; see the notes after the results.", "values": {"curie_temperature_K": null}, "structure": {"cell": {"a": 4.541, "b": 12.606, "c": 7.099, "beta": 111.41}, "sites": [["Ce", "4e", 0.1612, 0.0672, 0.3045], ["H", "4e", 0.2063, 0.6544, 0.9681], ["S", "4e", 0.4024, 0.144, 0.885], ["O", "4e", 0.1993, 0.0684, 0.9478], ["O", "4e", 0.2249, 0.2429, 0.8147], ["O", "4e", 0.2328, 0.5866, 0.0373], ["O", "4e", 0.3072, 0.6652, 0.4422], ["O", "4e", 0.4691, 0.0949, 0.7157]], "relaxed_in": "r²SCAN+U (U = 1 eV on Ce)", "starting_structure": "a measured one from the Crystallography Open Database"}, "ground_state": {"method": "r²SCAN+U", "program": "dft", "energy_above_hull_meV_per_atom": 0, "magnetic_order": "ferromagnetic", "kind_of_order_is_decided_in_this_method": false}, "notes_on_the_results": {"notes": ["Because of the f moments of Ce, none of the figures below is given as a value.", "They are fitted to E = −Σ J e·e over pairs of unit vectors, so a positive J favours parallel spins. There are 7 couplings, out to 6.5 Å, which take in those of longer bonds. Of the couplings, 2 are too small to tell from none, and taken as none. The fit has no separate term for one bond within that reach. The fit misses the energies by 0.00 meV per spin, where those energies span 0.21 meV per spin. The spins are Ce 1.0 μB, by the orders' net moments. Spin–orbit coupling is left out, and the functional describes the f moments of Ce badly, so what follows may be far from the truth.", "The chief couplings in meV, each with the first atom's number of such neighbours: Ce–Ce +0.18 (1 at 3.72 Å), 0.00 (1 at 3.96 Å), +0.01 (1 at 4.37 Å), −0.01 (2 at 4.54 Å), 0.00 (2 at 5.82 Å).", "All of one atom's couplings add up to: Ce +0.19 meV.", "Cooled in UppASD, the model ends in a spiral with a period of about 10.0 Å, 0.01 meV per spin below this order. That gain is 7.2% of the cooled state's energy. In that state the Ce–Ce pairs at 3.96 Å that are parallel in this order have a mean cosine of −0.93, and the Ce–Ce pairs at 4.54 Å that are parallel in this order have a mean cosine of −0.94.", "In a classical Monte Carlo (UppASD) the cooled state orders at 0.09 K, against 0.79 K in mean field. That state isn't the collinear order that was calculated. The Curie–Weiss temperature is +0.73 K.", "The remaining notes are on the crystal's structure and ground state.", "The magnetic order is undecided, since the lowest states are too close to rank with confidence."]}, "run_times": {"this_property": ["r²SCAN+U single point, 14 runs (spin-polarised): from 52 s (32 atoms, 24 k-points) to 3.8 min (64 atoms, 15 k-points) on 16 vCPUs, summing to 31 min.", "UppASD, classical Heisenberg Monte Carlo temperature scan with the model's ground state (4 spins and 14 couplings per cell, supercells of some thousands of spins): 62 s on 16 vCPUs (AMD EPYC).", "Together these used 8.6 vCPU-hours."]}}